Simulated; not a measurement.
{"formula": "C7H7FN2S", "space_group": "P2_1/c", "property": "effective masses", "method": {"name": "r²SCAN+rVV10 without spin–orbit coupling or phonons, as the bare bands' conductivity masses, averaged over each edge's carriers at 300 K", "program": "The DFT code and BoltzTraP2 26.3.1"}, "notes": ["A carrier's mass is the harmonic mean over directions.", "The distance to the next band is the least at one k-point, among the states within 0.1 eV of the edge.", "A density-of-states mass gives the effective density of states at 300 K, and can lie under the conductivity mass where a band isn't parabolic.", "Values are capped at 50 mₑ. A heavier mass is only rough, and the interpolation's noise can make it far too light.", "Coordinates of k are in the reciprocal axes of the conventional cell.", "The remaining notes are on the crystal's structure and ground state.", "In a crystal of molecules, the gap in r²SCAN+rVV10 was typically 35 to 45% narrower than by G₀W₀ in our tests."], "structure": {"cell": {"a": 9.007, "b": 9.672, "c": 8.458, "beta": 94.44}, "sites": [["C", "4e", 0.0677, 0.2516, 0.3877], ["C", "4e", 0.1179, 0.1171, 0.399], ["C", "4e", 0.151, 0.1458, 0.9687], ["C", "4e", 0.2492, 0.08, 0.487], ["C", "4e", 0.2842, 0.179, 0.0541], ["C", "4e", 0.322, 0.6319, 0.1337], ["C", "4e", 0.3342, 0.1851, 0.5616], ["H", "4e", 0.036, 0.7254, 0.6807], ["H", "4e", 0.1124, 0.0396, 0.9631], ["H", "4e", 0.2757, 0.6188, 0.8966], ["H", "4e", 0.3145, 0.0388, 0.7753], ["H", "4e", 0.3455, 0.6173, 0.3738], ["H", "4e", 0.3514, 0.0994, 0.1149], ["H", "4e", 0.4399, 0.161, 0.626], ["N", "4e", 0.289, 0.5611, 0.9976], ["N", "4e", 0.3386, 0.563, 0.2698], ["S", "4e", 0.3413, 0.6932, 0.6304], ["F", "4e", 0.0369, 0.0161, 0.3236]], "relaxed_in": "r²SCAN+rVV10", "starting_structure": "a measured one from the Crystallography Open Database"}, "values": {"electron_mass_mₑ": 4.4, "electron_masses_by_direction_mₑ": {"along b": 2.5, "along c": 4.0, "normal to the bc plane": 29}, "electron_density_of_states_mass_mₑ": 7.0, "effective_density_of_conduction_states_at_300_K_per_cm3": 4.7e+20, "conduction_bottom_at": "near k = (0.5, 0.28, 0)", "distance_to_the_next_conduction_band_eV": 0.0, "hole_mass_mₑ": 15, "hole_masses_by_direction_mₑ": {"normal to the ab plane": 8.7, "along b": 14, "along a": "over 50"}, "hole_density_of_states_mass_mₑ": 12, "effective_density_of_valence_states_at_300_K_per_cm3": 1.1e+21, "valence_top_at": "Γ", "distance_to_the_next_valence_band_eV": 0.0}, "ground_state": {"method": "r²SCAN+rVV10", "program": "dft", "energy_above_hull_meV_per_atom": 231, "magnetic_order": "none"}, "notes_on_the_results": {"notes": ["Holes, whose edge lies at Γ: 8.68 mₑ normal to the ab plane, 13.8 along b and 59 along a, with a harmonic mean of 14.7. Their density-of-states mass, with all bands and valleys, is 12.5 mₑ. At the edge's own wavevector, the next band lies 0.06 eV lower. Among the states within 0.1 eV of the edge, that vertical distance falls to zero.", "The remaining notes are on the crystal's structure and ground state.", "Its volume ends 8% smaller than in the measured structure from which it began. The calculation leaves out thermal and zero-point expansion."], "on_the_method": {"known_error": "We have no test on crystals of molecules or on bands as narrow as its electrons' and holes', whose masses depend strongly on the functional, and whose real carriers often hop as small polarons."}}, "run_times": {"this_property": ["r²SCAN+rVV10 single point with band energies, 7 runs (72 atoms, 16 k-points): from 13 s (bands at 1 k-point) to 4.1 min (bands at 320 k-points) on 16 vCPUs (Intel Xeon), summing to 11 min.", "BoltzTraP2, band interpolation and Boltzmann transport (72 atoms, 12 bands, 512 irreducible k-points): 12 s on 4 vCPUs (AMD EPYC).", "Together these used 2.8 vCPU-hours."]}}